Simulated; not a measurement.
{"formula": "KCe(SO4)2", "space_group": "P-1", "property": "relaxed structure and formation energy", "method": {"name": "r²SCAN+U (U = 1 eV on Ce)", "program": "dft", "known_error": "On oxides and halides of Ce and uranium in our tests, it missed measured formation enthalpies by 0.04 eV per atom on average."}, "notes": ["The hull is built from a list of measured and predicted phases of these elements, in the same method. Most of those were relaxed by a learned potential and then loosely by DFT, which in a few left the potential's cell as it was.", "The energies of the metals with a U, and of O₂, F₂ and Cl₂, each have a shift that is fitted to measured formation enthalpies.", "A label such as S1 counts that element's sites, in the structure's order.", "The formation energy is relative to bcc K, Ce's fitted energy, orthorhombic S₈ and O₂'s fitted energy.", "Our list of phases has no other structure of this formula, so none was compared.", "The electrons with a U may settle in several states, and this is the lowest that a search found in this cell. The moment on Ce is the spin alone, without the orbital moment, which opposes the spin and is usually larger.", "In our tests on UO₂, CeO₂ and CeF₃, the gap in r²SCAN+U was about 1 to 3 eV too narrow (against the measured gaps in Chen and Kaltsoyannis, J. Phys. Chem. C 126, 11426, 2022; Lukens et al., Chemical Science, 2023; and Itoh et al., Journal of Luminescence, 2009).", "r²SCAN+U can choose the wrong magnetic order, or give one to a crystal that really has none."], "caution": "Some of these results are doubtful; see the notes after them.", "values": {"formation_energy_eV_per_atom": -2.375, "energy_above_hull_meV_per_atom": 0, "band_gap_eV": 2.03, "gap_is_direct": true, "least_direct_gap_eV": 2.03, "density_g_per_cm3": 3.84, "volume_Å3_per_atom": 13.39, "magnetic_order": "ferromagnetic", "kind_of_order_is_decided_in_this_method": false, "net_moment_μB_per_formula_unit": 1.0, "dimensions_of_bonding": 3, "is_polar": false, "nearest_neighbours_Å": {"S–O": 1.47, "Ce–O": 2.45, "K–O": 2.69}, "neighbours": {"K": "11 O at 2.69 to 3.38 Å [1 more O at 3.50 Å]", "Ce": "9 O at 2.45 to 2.84 Å [1 more O at 3.48 Å]", "S1 and S2": "4 O at 1.47 to 1.50 Å", "O1 and O8": "1 S at 1.48 to 1.49 Å, 1 Ce at 2.49 to 2.56 Å and 2 K at 2.70 to 2.91 Å", "O2": "1 S at 1.50 Å, 2 Ce at 2.58 and 2.84 Å and 1 K at 3.10 Å", "O3, O4 and O7": "1 S at 1.48 Å, 1 Ce at 2.45 to 2.59 Å and 1 K at 2.69 to 2.86 Å", "O5": "1 S at 1.47 Å and 1 Ce at 2.49 Å", "O6": "1 S at 1.47 Å, 1 Ce at 2.62 Å and 2 K at 2.83 and 3.31 Å"}, "shortest_distances_of_other_pairs_Å": {"Ce–S": 3.14, "K–S": 3.4}, "lowest_mixture_of_other_formulas": [{"formula": "Ce2(SO4)3", "space_group": "C2/c", "share_of_atoms": 0.708, "formation_energy_eV_per_atom": -2.426, "structure_is_by_analogy": true}, {"formula": "K2SO4", "space_group": "Pnma", "share_of_atoms": 0.292, "formation_energy_eV_per_atom": -2.132, "structure_is_from": "the Materials Project"}], "energy_above_that_mixture_meV_per_atom": -35}, "structure": {"cell": {"a": 5.462, "b": 7.002, "c": 8.429, "alpha": 86.26, "beta": 88.5, "gamma": 88.48}, "sites": [["K", "2i", 0.2533, 0.1524, 0.3166], ["Ce", "2i", 0.182, 0.3184, 0.8001], ["S", "2i", 0.2598, 0.6735, 0.432], ["S", "2i", 0.2765, 0.8052, 0.9544], ["O", "2i", 0.0396, 0.8045, 0.4251], ["O", "2i", 0.1118, 0.6468, 0.9194], ["O", "2i", 0.1715, 0.8866, 0.0992], ["O", "2i", 0.2276, 0.5377, 0.3066], ["O", "2i", 0.2737, 0.5773, 0.5916], ["O", "2i", 0.2865, 0.9503, 0.8205], ["O", "2i", 0.4732, 0.2751, 0.0169], ["O", "2i", 0.4832, 0.7853, 0.3967]], "relaxed_in": "r²SCAN+U (U = 1 eV on Ce)", "before_relaxation": {"source": "a calculated one from the Materials Project", "space_group": "P-1", "cell": {"a": 5.522, "b": 7.137, "c": 8.625, "alpha": 85.69, "beta": 88.79, "gamma": 88.19}, "sites": [["K", "2i", 0.2474, 0.1545, 0.3133], ["Ce", "2i", 0.1857, 0.3178, 0.7957], ["S", "2i", 0.2576, 0.6739, 0.43], ["S", "2i", 0.2785, 0.8003, 0.9533], ["O", "2i", 0.0375, 0.8048, 0.4211], ["O", "2i", 0.1272, 0.6407, 0.9119], ["O", "2i", 0.1632, 0.8738, 0.0951], ["O", "2i", 0.2263, 0.5418, 0.3058], ["O", "2i", 0.2689, 0.577, 0.5868], ["O", "2i", 0.2868, 0.9484, 0.8239], ["O", "2i", 0.4688, 0.272, 0.0135], ["O", "2i", 0.4802, 0.7841, 0.3968]]}}, "notes_on_the_results": {"notes": ["DFT reaches this structure both by itself and after a learned potential has taken the relaxation's first steps. No distortion of lower symmetry was looked for, except any that an order of spins or orbitals brings, so the crystal may be unstable against one.", "The lowest orders that were compared lie within 1 meV per magnetic atom of each other, so in this method the crystal would order only below about 10 K, if at all, unless other pairs of spins couple more strongly.", "Through its 9 O, Ce shares edges with 1 Ce and 2 S, and corners with 5 S. Through its 4 O, S1 shares an edge with 1 Ce, and corners with 2 Ce. Through its 4 O, S2 shares an edge with 1 Ce, and corners with 3 Ce. That count leaves out K.", "The magnetic order is undecided, since the lowest states are too close to rank with confidence.", "Occupations of the f shells' natural orbitals, out of 1 for each spin, with U = 1 eV on Ce: Ce, majority 1.00, 0.02 × 3, 0.01 × 3 and minority 0.02 × 3, 0.01 × 3, 0.00.", "The band gap is direct, at the zone-boundary point k = (0.5, 0.5, 0). Both edges of the gap belong to the majority spin. The valence bands are as high at the zone-boundary point k = (0.5, 0, 0), to within 0.01 eV. The conduction bands are as low at the zone-boundary point k = (0, 0.5, 0), to within 0.01 eV. Here k is in the reciprocal axes of the conventional cell."]}, "run_times": {"relaxation_and_ground_state": ["The learned potential PET-MAD, first guess at the structure, which DFT may not use (24 atoms): 20 s on 4 vCPUs (AMD EPYC).", "r²SCAN+U single point, 5 runs (24 atoms): from 21 s (18 k-points, spin-polarised, light settings) to 11 min (32 k-points, spin-polarised) on 4 vCPUs (Intel Xeon), summing to 15 min.", "r²SCAN+U single point, 2 runs (24 atoms, spin-polarised): 39 s (120 k-points) and 59 s (36 k-points) on one H100 GPU.", "r²SCAN+U single point, 21 runs (spin-polarised): from 6 s (24 atoms, 18 k-points, light settings) to 2.9 min (24 atoms, 120 k-points) on 16 vCPUs, summing to 14 min.", "r²SCAN+U search for the lowest filling of the orbitals, 3 runs (24 atoms, 8 k-points, spin-polarised, light settings): 26 s to 6.9 min each on 4 vCPUs (Intel Xeon), summing to 13 min.", "r²SCAN+U relaxation, 2 runs (24 atoms, spin-polarised): 4.0 min (18 k-points, 8 steps) and 13 min (32 k-points, 11 steps) on 4 vCPUs.", "r²SCAN+U single point with band energies, 2 runs (24 atoms, 120 k-points, spin-polarised): 15 s (bands at 68 k-points) and 16 s (bands at 114 k-points) on one H100 GPU.", "Together these used 6.7 vCPU-hours and 2.1 min of an H100."]}}